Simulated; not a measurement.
{"formula": "GeAs2O4", "space_group": "P2_1/c", "property": "point defect", "of": {"defect": "Se on As's site", "site": ["As", "4e", 0.3775, 0.1403, -0.0005]}, "method": {"name": "HSE06 supercell at one k-point, with the atoms held where r²SCAN left them after a search in PBEsol, and corrected for its size", "program": "VASP 6.6.1, with our DFT code for the band gap and the permittivities, and pydefect 0.10.1 for the correction"}, "notes": ["Only the nearest neighbours are listed, so longer bonds may be left out.", "The remaining notes are on the crystal's structure and ground state.", "The gap in r²SCAN is typically 20 to 30% too narrow, by our tests."], "caution": "Some of these results are doubtful; see the notes after them.", "values": {"host_band_gap_eV": 3.98, "stable_charges": [1, -1, -3], "transition_levels": [{"charges": "+1/-1", "above_valence_band_eV": 1.75, "below_conduction_band_eV": 2.23}, {"charges": "-1/-3", "above_valence_band_eV": 1.99, "below_conduction_band_eV": 1.99}]}, "structure": {"cell": {"a": 6.948, "b": 11.802, "c": 5.835, "beta": 110.27}, "sites": [["Ge", "4e", 0.0034, 0.1766, 0.4376], ["As", "4e", 0.2713, 0.5867, 0.7144], ["As", "4e", 0.3775, 0.1403, -0.0005], ["O", "4e", 0.1661, 0.703, 0.5212], ["O", "4e", 0.1737, 0.2269, 0.8097], ["O", "4e", 0.2173, 0.0172, 0.972], ["O", "4e", 0.4613, 0.1056, 0.7471]], "relaxed_in": "r²SCAN", "starting_structure": "a guess, made by putting other elements into another crystal's structure, and relaxing or resizing it with learned potentials"}, "ground_state": {"method": "r²SCAN", "program": "our DFT code", "energy_above_hull_meV_per_atom": 147, "magnetic_order": "none"}, "notes_on_the_results": {"notes": ["Charges from +1 to −3 were calculated, in a supercell of 84 atoms whose images lie 10.5 Å apart. There, at one mean-value k-point, away from Γ, VASP relaxed 18 defect structures with PBEsol, and then, with r²SCAN, the best at each charge that the defect held. A relaxation stops, often at its first step in the second functional, once it is predicted to gain under 4 meV more in the first or 8 meV in the second, and that gain is counted. One that runs out of steps may have up to 50 meV left. The size correction (after Kumagai and Oba) uses a static permittivity of 7.8 to 16.6 by axis. Of two sites it is on the one that is lowest at a charge of +1, by 0.00 eV in PBEsol. Its other charges were started only there, and on another site its levels may differ.", "VASP then ran HSE06 on five of the defect's structures and on the perfect cell, with the atoms held. Those are the states that were stable in r²SCAN or might become so, and the hybrid hasn't tested any other charge. The valence-band top is the perfect cell's highest level, moved by r²SCAN's step from its k-point to the true top, and the gap of 4.0 eV is HSE06's by our DFT code.", "As the Fermi level rises through the gap, the defect's charge goes from +1 to −1, then −3. (+1/−1) lies 1.75 eV above the valence-band top and 2.23 eV below the conduction-band bottom. It takes more than one electron at once (negative U), and there the charge 0 lies 0.44 eV higher. (−1/−3) lies 1.99 eV above the valence-band top and 1.99 eV below the conduction-band bottom. It takes more than one electron at once (negative U), and there the charge −2 lies 0.37 eV higher.", "Counting from the valence-band top, the study from r²SCAN's energies, in the same gap, has (+1/−1) at 1.62 eV; (−1/−3) at 1.88 eV.", "At a charge of +1, it has 3 O at 1.70 to 1.75 Å, where As had 3 O at 1.80 Å. At a charge of −1, it has 3 O at 1.83 to 2.16 Å, where As had 3 O at 1.80 Å, and lies 0.7 Å off the site, and 2 O atoms have moved 0.7 to 0.9 Å off their sites. At a charge of −3, it has 2 O at 2.03 to 2.11 Å and 1 As at 2.45 Å, where As had 3 O at 1.80 Å (of which 1 O is now 2.89 Å away), and lies 1.2 Å off the site, and one O atom has moved 1.0 Å away from the defect's site.", "At a charge of +1, HSE06 leaves a force of 0.9 eV/Å, net of any in the perfect cell, on an atom, so that state might gain up to some tenths of an eV by relaxing.", "HSE06 often makes so wide a gap too narrow, by a few tenths of an eV or, in the widest, by over 2 eV, so levels may lie further from one edge or both than is given, and one just inside the true gap may be missed."], "on_the_method": {"known_error": "Twenty donors' levels were 0.13 eV from measured ones on average, but the eight deeper than 0.1 eV were 0.3 off and the worst 1.2."}}, "run_times": {"this_property": ["Our DFT code, r²SCAN single point (28 atoms, 24 k-points): 35 s on 4 vCPUs (Intel Xeon).", "Our DFT code, HSE06 single point with band energies (28 atoms, 12 k-points, bands at 4 k-points): 1.8 min on 16 vCPUs (AMD EPYC).", "Our DFT code, r²SCAN single point with band energies (28 atoms, 48 k-points, bands at 4 k-points): 14 s on 16 vCPUs (Intel Xeon).", "Our DFT code, r²SCAN DFPT Γ-point phonons, permittivity and Born charges with their ground state (28 atoms, 24 k-points, further k-points of its own for the field's response): 50 s on 16 vCPUs (AMD EPYC).", "pydefect, finite-size charge corrections, 23 runs: 2 to 4 s each on 4 vCPUs, summing to 62 s.", "Its runs, timed or not, include those on the perfect crystal, and the semilocal search for the defect's structures."]}}